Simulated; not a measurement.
{"formula": "Ca4AuAl", "space_group": "P2_1/m", "property": "optical response and colour of a metal", "method": {"name": "r²SCAN", "program": "our DFT code", "known_error": "In our tests on 21 metals, its reflectance near 633 nm missed the measured one by 4 percentage points in the median, but by 19 to 28 in copper, TiN and AuAl₂, and in an earlier test by 38 in VN."}, "notes": ["The spectrum is that of independent particles, without local fields or spin–orbit coupling. The free electrons' damping isn't calculated, but taken as 0.1 eV. The transitions between bands are smeared by 0.1 eV, and their lifetimes, which would smooth peaks and dips, are left out.", "A reflectance is a flat surface's at normal incidence, and the colour is that of its mirror reflection in daylight. They and ε are means over polarisations. The film is free-standing and has that mean ε, and the sunlight is AM1.5G. The sphere is far smaller than the wavelength, and a value for a range is a mean over photon energy.", "The lowest plasmon is taken as the first energy at which ε₁ rises through zero with an ε₂ under 2, or under 5 if that zero is sharp. The strongest peak of energy loss can lie far higher. Over 8 eV ε₁ often grazes zero, so the plasmon can be many eV wide, and another zero could have counted. Its energy hasn't been tested against measurement."], "structure": {"cell": {"a": 5.693, "b": 7.37, "c": 8.748, "beta": 100.66}, "sites": [["Ca", "2e", 0.1495, 0.25, 0.0677], ["Ca", "2e", 0.7812, 0.25, 0.6259], ["Ca", "4f", 0.3213, 0.5135, 0.7396], ["Au", "2e", 0.6305, 0.25, 0.9568], ["Al", "2e", 0.2287, 0.25, 0.4279]], "relaxed_in": "r²SCAN", "starting_structure": "a calculated one from the Alexandria database"}, "values": {"unscreened_plasma_energy_of_free_electrons_eV": 2.35, "least_unscreened_plasma_energy_over_polarisations_eV": 2.03, "polarisation_of_plasmon_and_onset": "in the direction in which the crystal conducts best", "lowest_plasmon_eV": 10.46, "interband_onset_eV": null, "reflectance_percent": {"450 nm": 59, "550 nm": 62, "633 nm": 65, "650 nm": 65}, "permittivity_at_633_nm": {"ε1": -8.8, "ε2": 11}, "interband_ε2": {"0.5 eV": 77, "0.75 eV": 46, "1 eV": 29, "1.25 eV": 22, "1.5 eV": 19, "2 eV": 11, "3 eV": 3.8, "5 eV": 4.0}, "plasmonic_quality_−ε1/ε2_at_633_nm": 0.77, "colour_CIELAB": {"L*": 83, "a*": -2, "b*": 4, "C*": 4}, "sunlight_absorbed_by_an_opaque_piece_percent": 36, "daylight_through_a_10_nm_film_percent": 40, "width_of_hyperbolic_range_eV": 0.0, "absorption_of_a_small_sphere_in_water_um2_per_um3": {"400 to 700 nm": 43, "700 to 1350 nm": 6.0}, "mean_interband_ε2_from_800_to_2500_nm": 35}, "ground_state": {"method": "r²SCAN", "program": "our DFT code", "energy_above_hull_meV_per_atom": 75, "magnetic_order": "none"}, "repeats": [{"of": "a metal's optical spectrum", "report": ["Where the record gives no value, any figure that this repeat has for it isn't a value either.", "Optical spectrum by independent particles, in VASP with r²SCAN, on the structure that r²SCAN relaxed in our DFT code, without local fields or spin–orbit coupling. It takes from our DFT code what the highest bands add to ε₁. The free electrons' damping isn't calculated, but taken as 0.1 eV. VASP smears the transitions by 0.25 eV, against 0.1 in our DFT code, so more of the lowest ones' absorption can show at 0.5 eV.", "The free electrons' plasma energy is 2.33 eV (2.6 along b, 2.3 at 24° from c and 2.0 at 14° from a). The plasmon is given for light polarised in the direction in which the crystal conducts best. That polarisation's ε₁ first rises through zero at 4.27 eV, but with an ε₂ of 3.7 that is too damped to count as a plasmon. With such a loss a zero counts only if its width is under a fifth of its energy, and this one's width is more than that energy. The lowest zero that is sharp, or has little loss, is the plasmon at 10.38 eV.", "The transitions between bands give a mean ε₂ of 81 at 0.5 eV, 31 at 1 eV, 11 at 2 eV, 3.8 at 3 eV and 3.9 at 5 eV. Up to 8 eV, it has a peak of 4.6 at 5.4 eV. For light polarised in the direction in which the crystal conducts best, their ε₂ is already over 1 at 0.3 eV, the lowest energy that is looked at, so no onset is given. A clear window, in which it stays under 1 just above the plasmon, is looked for only where the plasmon lies under 5 eV.", "At 633 nm (1.96 eV) the mean ε is −8.5 + 12i, so that −ε₁/ε₂ is 0.73, and a flat surface reflects 64%, as a mean over polarisations. With the polarisation, the reflectance runs from 63 to 66%, a contrast of 3 points.", "It reflects 58% at 450 nm, 63% at 550 nm and 64% at 650 nm. In daylight that is a lightness L* of 83, with a* = −1 (red is positive and green negative) and b* = 4 (yellow is positive and blue negative), for a chroma of 5.", "An opaque piece absorbs 36% of sunlight (AM1.5G), and a free film 10 nm thick, with its ε averaged over directions, would pass 41% of daylight.", "A sphere of it in water, far smaller than the wavelength, has a cross-section for absorption, in μm² for each μm³, of 42 from 400 to 700 nm and 6.1 from 700 to 1350 nm, as means over photon energy. Between 0.5 and 5 eV its most prominent peak is at 2.99 eV, where it is 81 and ε is −2.6 + 3.0i for the polarisation that absorbs most. The sphere's plasmon needs ε₁ near −3.5 and a small ε₂.", "From 800 to 2500 nm the transitions between bands give a mean ε₂ of 36. Within that range their ε₂ is 81 at 0.5 eV, 48 at 0.75 eV, 31 at 1 eV, 23 at 1.25 eV and 19 at 1.5 eV.", "From 3.80 eV to 4.79 eV, ε₁ is negative for one polarisation and positive for another, and that is the widest of several such stretches. But to count as hyperbolic it has to be larger in size than ε₂ in both, and no such range is 0.05 eV wide. Within that stretch it comes nearest at 4.12 eV, where ε is −0.79 + 3.3i at 6° from a and 0.71 + 3.0i nearly perpendicular to the ab plane.", "These values are from the mean of the spectra on several k-meshes, whose plasma energies are 2.3, 2.3 and 2.4 eV."]}], "notes_on_the_results": {"notes": ["The free electrons' plasma energy is 2.35 eV (2.7 along b, 2.3 perpendicular to the ab plane and 2.0 along a). The plasmon is given for light polarised in the direction in which the crystal conducts best. That polarisation's ε₁ first rises through zero at 4.60 eV, but with an ε₂ of 3.6 that is too damped to count as a plasmon. With such a loss a zero counts only if its width is under a fifth of its energy, and this one's width is more than that energy. The lowest zero that is sharp, or has little loss, is the plasmon at 10.46 eV.", "Up to 8 eV, the mean ε₂ of the transitions between bands has a local peak of 5.0 at 5.3 eV. For light polarised in the direction in which the crystal conducts best, the ε₂ of the transitions between bands is already over 1 at 0.3 eV, the lowest energy that is looked at, so no onset is given. A clear window, in which it stays under 1 just above the plasmon, is looked for only where the plasmon lies under 5 eV.", "At 633 nm, depending on the polarisation, the reflectance runs from 62 to 66%, a contrast of 4 points.", "Between 0.5 and 5 eV, a small sphere of it in water absorbs with its most prominent peak at 2.98 eV, where its cross-section for each volume is 82 μm² per μm³ and ε is −2.6 + 3.0i for the polarisation that absorbs most. The sphere's plasmon needs ε₁ near −3.5 and a small ε₂.", "From 3.78 eV to 4.75 eV, ε₁ is negative for one polarisation and positive for another, and that is the widest of several such stretches. But to count as hyperbolic it has to be larger in size than ε₂ in both, and no such range is 0.05 eV wide. Within that stretch it comes nearest at 4.15 eV, where ε is −0.78 + 3.3i at 6° from a and 0.68 + 3.0i nearly perpendicular to the ab plane."]}, "run_times": {"this_property": ["Our DFT code, r²SCAN single point with independent-particle optics (12 atoms, 180 k-points, 201 bands, k·p interpolation between the k-points): 63 s on 16 vCPUs (AMD EPYC)."]}}